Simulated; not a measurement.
{"formula": "Na2Tm2B2TeO10", "space_group": "P2_1/c", "property": "effective masses", "method": {"name": "r²SCAN without spin–orbit coupling or phonons, as the bare bands' conductivity masses, averaged over each edge's carriers at 300 K", "program": "Our DFT code and BoltzTraP2 26.3.1"}, "notes": ["A carrier's mass is the harmonic mean over directions.", "The distance to the next band is the least at one k-point, among the states within 0.1 eV of the edge.", "Real 4f levels, which are left out, can lie within the gap, and then take the place of a band edge.", "Coordinates of k are in the reciprocal axes of the conventional cell.", "The remaining notes are on the crystal's structure and ground state.", "Tm is calculated as trivalent, with its 4f electrons held in the core, so their moment and levels are left out. Its PAW file is pslibrary's, regenerated with an added f projector that was set by agreement with VASP.", "Tm's empty 4f level may really lie below the conduction band, and narrow the gap.", "The gap in r²SCAN is usually too narrow, unless a real 4f level lies inside it.", "The ground state's values with spin–orbit coupling are our DFT code's without it, plus the changes that VASP finds in r²SCAN, since our DFT code can't add it with our PAW files that hold 4f electrons in the core."], "caution": "Some of these results are doubtful; see the notes after them.", "structure": {"cell": {"a": 6.253, "b": 9.816, "c": 6.658, "beta": 103.54}, "sites": [["Na", "4e", 0.4153, 0.1108, 0.83], ["Tm", "4e", 0.1264, 0.6664, 0.0225], ["B", "4e", 0.3373, 0.0999, 0.3725], ["Te", "2a", 0, 0, 0], ["O", "4e", 0.0041, 0.1516, 0.8211], ["O", "4e", 0.1621, 0.6168, 0.3623], ["O", "4e", 0.1959, 0.0611, 0.4904], ["O", "4e", 0.2915, 0.0629, 0.1614], ["O", "4e", 0.4778, 0.6715, 0.0521]], "relaxed_in": "r²SCAN", "starting_structure": "a measured one from the Crystallography Open Database"}, "values": {"electron_mass_mₑ": 0.7, "electron_masses_by_direction_mₑ": {"at 4° from the normal to the ab plane": 0.59, "along b": 0.67, "at 4° from a": 0.93}, "electron_density_of_states_mass_mₑ": 0.69, "effective_density_of_conduction_states_at_300_K_per_cm3": 1.4e+19, "conduction_bottom_at": "Γ", "distance_to_the_next_conduction_band_eV": 0.64, "hole_mass_mₑ": 13, "hole_masses_by_direction_mₑ": {"at 3° from a": 5.6, "along b": 32, "at 3° from the normal to the ab plane": 47}, "hole_density_of_states_mass_mₑ": 18, "effective_density_of_valence_states_at_300_K_per_cm3": 1.9e+21, "valence_top_at": "zone-boundary point k = (0, 0.5, 0.5)", "distance_to_the_next_valence_band_eV": 0.0}, "ground_state": {"method": "r²SCAN", "program": "our DFT code", "energy_above_hull_meV_per_atom": 0, "magnetic_order_without_4f_moments": "none"}, "notes_on_the_results": {"notes": ["Two bands meet at the valence top."], "on_the_method": {"known_error": "We have no test on bands as narrow as its holes', whose masses depend strongly on the functional, and whose real carriers often hop as small polarons."}}, "run_times": {"this_property": ["Our DFT code, r²SCAN single point with band energies, 5 runs (34 atoms, 24 k-points): from 13 s (bands at 50 k-points) to 51 s (bands at 162 k-points) on 16 vCPUs (AMD EPYC), summing to 2.8 min.", "BoltzTraP2, band interpolation and Boltzmann transport (34 atoms, 9 bands, 448 irreducible k-points): 5 s on 4 vCPUs (Intel Xeon).", "Together these used 44 vCPU-minutes."]}}